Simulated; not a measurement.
{"formula": "K2ZnBr4", "space_group": "P2_1", "property": "dielectric response", "method": {"name": "r²SCAN perturbation theory for the field, and r²SCAN+rVV10 finite displacements for the vibrations, at 0 K", "program": "dft", "known_error": "In our tests against measurements, in r²SCAN, electronic permittivities of main-group and closed-shell compounds were typically 4% too high (65 crystals), and static ones under 20 were 4% off (85, mostly measured at room temperature)."}, "notes": ["The indices and the reflectance, at normal incidence, hold well below the gap and above the vibrations, and the polarisability is by Clausius and Mossotti's relation. A single permittivity is a mean over directions, and the single index and the reflectance follow from the mean electronic permittivity. The principal indices are listed lowest first, and the birefringence is their spread.", "Tensors have x along a and y in the plane of a and b, and a Born tensor is that of the atom at its site's listed position, with a row for each direction of the field. An element's sites are numbered in the structure's order.", "The listed frequencies are harmonic, at Γ and transverse, with each degenerate set given once. Stability away from Γ wasn't calculated.", "The static permittivity is for a cell that keeps its shape, so it leaves out any part from a piezoelectric strain.", "The remaining notes are on the crystal's structure and ground state.", "The gap of a halide in r²SCAN+rVV10 is typically 25 to 35% too narrow, by our tests."], "structure": {"cell": {"a": 7.167, "b": 7.399, "c": 8.934, "beta": 108.71}, "sites": [["K", "2a", 0.2124, 0, 0.05], ["K", "2a", 0.2704, -0.0021, 0.571], ["Zn", "2a", 0.2189, 0.5308, 0.7961], ["Br", "2a", 0.0181, 0.2634, 0.7427], ["Br", "2a", 0.0241, 0.2702, 0.2703], ["Br", "2a", 0.4006, 0.5582, 0.073], ["Br", "2a", 0.419, 0.5506, 0.6272]], "relaxed_in": "r²SCAN+rVV10", "starting_structure": "a measured one from the Crystallography Open Database"}, "values": {"static_permittivity": 6.18, "electronic_permittivity": 2.8, "ionic_permittivity": 3.38, "refractive_index": 1.67, "principal_refractive_indices": [1.671, 1.673, 1.679], "birefringence": 0.008, "reflectance_below_the_gap": 0.064, "electronic_polarisability_Å3_per_formula_unit": 20.1, "static_permittivity_tensor": [[5.23, 0, 0.19], [0, 8.47, 0], [0.19, 0, 4.85]], "electronic_permittivity_tensor": [[2.8, 0, 0], [0, 2.82, 0], [0, 0, 2.79]], "born_charges_e": [{"site": "K1", "mean": 1.14, "tensor": [[1.23, 0, -0.08], [-0.01, 1.13, 0.01], [-0.01, 0.03, 1.06]]}, {"site": "K2", "mean": 1.24, "tensor": [[1.17, 0.02, 0.05], [-0.02, 1.18, -0.02], [-0.01, -0.02, 1.36]]}, {"site": "Zn", "mean": 1.77, "tensor": [[1.78, 0.01, -0.02], [0.01, 1.75, 0.03], [-0.02, 0.01, 1.79]]}, {"site": "Br1", "mean": -1.02, "tensor": [[-0.93, -0.13, -0.03], [-0.2, -1.29, -0.07], [-0.04, -0.04, -0.84]]}, {"site": "Br2", "mean": -1.03, "tensor": [[-1.02, -0.15, -0.07], [-0.22, -1.2, -0.08], [-0.06, -0.06, -0.86]]}, {"site": "Br3", "mean": -1.05, "tensor": [[-0.88, 0.04, -0.23], [0.04, -0.8, -0.06], [-0.25, -0.06, -1.47]]}, {"site": "Br4", "mean": -1.06, "tensor": [[-1.35, 0.01, 0.38], [0.02, -0.78, 0.05], [0.38, 0.05, -1.04]]}], "infrared_active_frequencies_cm-1": [34, 37, 39, 40, 42, 47, 53, 55, 58, 64, 68, 70, 73, 78, 80, 82, 83, 87, 92, 98, 99, 102, 103, 107, 109, 113, 116, 119, 120, 141, 144, 179, 181, 204, 206, 219, 221, 226, 227], "permittivity_that_each_adds": [1.13, 0.03, 0.04, 0.0, 0.01, 0.02, 0.0, 0.0, 0.02, 0.01, 0.0, 0.01, 0.08, 0.0, 0.02, 0.01, 0.0, 0.02, 0.05, 0.07, 0.42, 0.03, 0.03, 0.07, 0.01, 0.0, 0.48, 0.41, 0.01, 0.0, 0.02, 0.0, 0.02, 0.12, 0.02, 0.0, 0.14, 0.01, 0.08], "other_optical_frequencies_cm-1": [], "highest_polar_longitudinal_frequency_cm-1": 240}, "ground_state": {"method": "r²SCAN+rVV10", "program": "dft", "energy_above_hull_meV_per_atom": 0, "magnetic_order": "none"}, "notes_on_the_results": {"notes": ["Of the 3.38 that the ions add to the mean permittivity, 1.13 comes from the vibration at 34 cm⁻¹ (kinetic energy 80% Br and 19% K), 0.48 from that at 116 cm⁻¹ (58% K and 39% Br) and 0.42 from that at 99 cm⁻¹ (49% K and 48% Br). The polar vibrations' mean frequency, weighted by what each adds and taken over inverse squares, is 52 cm⁻¹.", "The lowest optical vibration's kinetic energy is 80% Br and 19% K, and the highest one's 57% Zn and 42% Br."]}, "run_times": {"this_property": ["r²SCAN+rVV10 finite-difference Γ-point phonons with their ground state (14 atoms, 24 k-points): 2.2 min on 16 vCPUs (AMD EPYC).", "r²SCAN DFPT permittivity and Born charges with their ground state (14 atoms, 24 k-points, further k-points of its own for the field's response): 23 s on 16 vCPUs (AMD EPYC).", "Together these used 41 vCPU-minutes."]}}